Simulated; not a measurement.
{"formula": "LiPa2UO8", "space_group": "F222", "property": "effective masses", "method": {"name": "r²SCAN without spin–orbit coupling or phonons, as the bare bands' conductivity masses, averaged over each edge's carriers at 300 K", "program": "The DFT code and BoltzTraP2 26.3.1"}, "notes": ["A carrier's mass is the harmonic mean over directions.", "The distance to the next band is the least at one k-point, among the states within 0.1 eV of the edge.", "A density-of-states mass is that of one band with both spins which would hold as many carriers.", "The moments are held in their order, which a real crystal may have lost at 300 K. Another order, even of nearly the same energy, can halve or double a heavy mass.", "Values are capped at 50 mₑ. A heavier mass is only rough, and the interpolation's noise can make it far too light.", "In reality an actinide's 5f bands are much changed by spin–orbit coupling and by correlation, which are left out, so the figures for any edge that is made of them are only a rough guide.", "Coordinates of k are in the reciprocal axes of the conventional cell.", "The remaining notes are on the crystal's structure and ground state.", "Few compounds of Pa have been made, so a missing competing phase is likelier than usual.", "A partly filled 5f shell has several states in r²SCAN, and a calculation can end in one that is up to 0.1 eV per atom above the lowest, with another gap and another ranking of the magnetic orders. An order of the 5f electrons can distort a crystal far more here than it really does: in our tests it strained a cubic one by 3.5%.", "The ground state's moments on uranium are the spins alone, without the orbital moments that spin–orbit coupling brings. The real moments on uranium, and their order, may be quite different, or they may vanish.", "r²SCAN puts the filled 5f levels of uranium too high and the empty ones too low, so the real gap may be much wider than r²SCAN's, as it was by 1.5 to 2 eV in our tests of three dioxides.", "The ground state's two gaps alone don't show whether spin–orbit coupling has inverted the bands.", "With spin–orbit coupling a gap in r²SCAN is usually too narrow, unless the bands are inverted, so it needn't be nearer the real one than the gap without.", "r²SCAN can choose the wrong magnetic order, or give one to a crystal that really has none."], "caution": "Some of these results are doubtful; see the notes after them.", "structure": {"cell": {"a": 7.421, "b": 7.641, "c": 10.633}, "sites": [["Li", "4a", 0, 0, 0], ["Pa", "4b", 0, 0, 0.5], ["Pa", "4c", 0.25, 0.25, 0.25], ["U", "4d", 0.25, 0.25, 0.75], ["O", "16k", 0.0159, 0.2465, 0.6286], ["O", "16k", 0.2379, 0.0144, 0.3716]], "relaxed_in": "r²SCAN", "starting_structure": "a calculated one from the Alexandria database"}, "values": {"electron_mass_mₑ": 11, "electron_masses_by_direction_mₑ": {"along b": 7.0, "along a": 8.7, "along c": "over 50"}, "electron_density_of_states_mass_mₑ": 17, "effective_density_of_conduction_states_at_300_K_per_cm3": 1.7e+21, "conduction_bottom_at": "zone-boundary point k = (0, 1, 0)", "distance_to_the_next_conduction_band_of_its_spin_eV": 0.0, "distance_to_the_conduction_bottom_of_the_other_spin_eV": 0.32, "hole_mass_mₑ": 23, "hole_masses_by_direction_mₑ": {"along b": 14, "along a": 19, "along c": "over 50"}, "hole_density_of_states_mass_mₑ": 11, "effective_density_of_valence_states_at_300_K_per_cm3": 8.6e+20, "valence_top_at": "Γ", "distance_to_the_next_valence_band_of_its_spin_eV": 1.82, "distance_to_the_valence_top_of_the_other_spin_eV": 1.87}, "ground_state": {"method": "r²SCAN", "program": "dft", "energy_above_hull_meV_per_atom": 12, "magnetic_order": "ferromagnetic", "kind_of_order_is_decided_in_this_method": false}, "notes_on_the_results": {"notes": ["Electrons, whose edge lies at the zone-boundary point k = (0, 1, 0): 6.98 mₑ along b, 8.74 along a and 87 along c, with a harmonic mean of 11.1. Their density-of-states mass, that of one band with both spins which would hold as many carriers as all their valleys do, is 16.6 mₑ. At the edge's own wavevector, the next band of its spin lies 0.05 eV higher. Among the states within 0.1 eV of the edge, that vertical distance falls to zero. The other spin's edge lies about 0.32 eV higher.", "Holes, whose edge lies at Γ: 13.7 mₑ along b, 19.1 along a and 160 along c, with a harmonic mean of 22.8. Their density-of-states mass, that of one band with both spins which would hold as many carriers as all their valleys do, is 10.5 mₑ. At the edge's own wavevector, the next band of its spin lies 1.88 eV lower. Among the states within 0.1 eV of the edge, that vertical distance falls to about 1.82 eV. The other spin's edge lies about 1.87 eV lower.", "HSE06 puts the valence top near k = (0, 0, 0.5), so the holes' masses may differ from these.", "The gap of these bands, 0.93 eV, is well under HSE06's, 2.98, so their edges may be other states than the real ones, or have other shapes.", "The remaining notes are on the crystal's structure and ground state.", "The crystal's relaxation began in space group I-4m2 with 12 atoms in the primitive cell, and didn't keep that symmetry.", "The magnetic order is undecided, since the lowest states are too close to rank with confidence."], "on_the_method": {"known_error": "We have no test on magnets or on bands as narrow as its electrons' and holes', whose masses depend strongly on the functional, and whose real carriers often hop as small polarons."}}, "run_times": {"this_property": ["r²SCAN single point with band energies, 5 runs (12 atoms, 245 k-points, spin-polarised): from 21 s (bands at 79 k-points) to 46 s (bands at 292 k-points) on 16 vCPUs, summing to 2.8 min.", "r²SCAN single point with band energies (12 atoms, 245 k-points, bands at 2 k-points, spin-polarised): 40 s on 4 vCPUs (Intel Xeon).", "BoltzTraP2, band interpolation and Boltzmann transport (12 atoms, 7 bands, 473 irreducible k-points): 7 s on 4 vCPUs (AMD EPYC).", "Together these used 48 vCPU-minutes."]}}